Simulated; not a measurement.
{"formula": "Ac2HgF8", "space_group": "C2/m", "property": "electric field gradients and quadrupole couplings", "method": {"name": "r²SCAN", "program": "dft", "known_error": "These runs use's own PAW data, which differ from the ground state's."}, "notes": ["The gradients are for atoms at rest. Vzz is the tensor's principal value of largest size. A coupling is the size of eQVzz/h, for the isotope's tabulated quadrupole moment Q (Stone, IAEA, INDC(NDS)-0833, 2021). A site's number counts its element's sites in the structure's order.", "Spin–orbit coupling is left out, which can move the gradients at and beside Hg. In our tests it moved some heavy elements' by next to nothing, and Bi's in Bi₂Se₃ by over half.", "We haven't compared a gradient at Hg and Ac with measurement, so the known error doesn't cover it.", "The remaining notes are on the crystal's structure and ground state.", "The gap of a halide in r²SCAN is typically 25 to 35% too narrow, by our tests.", "With spin–orbit coupling a gap in r²SCAN is usually too narrow, so it needn't be nearer the real one than the gap without."], "structure": {"cell": {"a": 14.52, "b": 4.233, "c": 5.654, "beta": 112.35}, "sites": [["Hg", "2a", 0, 0, 0], ["Ac", "4i", 0.3353, 0, 0.3367], ["F", "4i", 0.0974, 0, 0.7885], ["F", "4i", 0.1645, 0, 0.3848], ["F", "4i", 0.2848, 0, 0.8676], ["F", "4i", 0.4872, 0, 0.7365]], "relaxed_in": "r²SCAN", "starting_structure": "a calculated one from the Alexandria database"}, "values": {"sites": {"Hg": {"Vzz_1e21_V_per_m2": -24.4, "asymmetry": 0.17, "Vzz_axis": "towards a neighbouring F", "isotope": "201Hg", "quadrupole_coupling_size_MHz": 228, "highest_NQR_line_MHz": 115}, "Ac": {"Vzz_1e21_V_per_m2": 11.2, "asymmetry": 0.36}, "F1": {"Vzz_1e21_V_per_m2": 8.77, "asymmetry": 0.31}, "F2": {"Vzz_1e21_V_per_m2": 1.83, "asymmetry": 0.25}, "F3": {"Vzz_1e21_V_per_m2": -1.77, "asymmetry": 0.08}, "F4": {"Vzz_1e21_V_per_m2": -1.03, "asymmetry": 0.67}}}, "ground_state": {"method": "r²SCAN", "program": "dft", "energy_above_hull_meV_per_atom": 37, "magnetic_order": "none"}, "run_times": {"this_property": ["r²SCAN single point with electric field gradients (11 atoms, 243 k-points): 16 s on 4 vCPUs (Intel Xeon)."]}}